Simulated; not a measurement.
{"formula": "InAs", "space_group": "F-43m", "property": "point defect", "of": {"defect": "Zr on In's site"}, "method": {"name": "HSE06 supercell at one k-point, with the atoms relaxed from where r²SCAN+rVV10 left them after a search in PBEsol, and corrected for its size, with r²SCAN+rVV10's changes of energy in a larger supercell of 128 atoms", "program": "VASP 6.6.1, with our DFT code for the band gap and the permittivities, and pydefect 0.10.1 for the correction", "known_error": "Twenty donors' levels were 0.13 eV from measured ones on average, but the eight deeper than 0.1 eV were 0.3 off and the worst 1.2; those tests had no larger supercell and no relaxation in the hybrid."}, "notes": ["Where Zr has a partly filled d or f shell, its levels are less sure, since its starting structures and spins are r²SCAN's, and a hybrid too can misplace such a shell.", "A shallow level's depth isn't the hybrid's own, since the model takes its mass and permittivity from the study in r²SCAN."], "caution": "Some of these results are doubtful; see the notes after them.", "structure": {"cell": {"a": 6.082}, "sites": [["In", "4a", 0, 0, 0], ["As", "4c", 0.25, 0.25, 0.25]], "relaxed_in": "r²SCAN+rVV10", "starting_structure": "a measured one from the Crystallography Open Database"}, "values": {"host_band_gap_eV": 0.43, "stable_charges": [1, 0], "further_charges_may_be_stable": true, "transition_levels": [{"charges": "+1/0", "above_valence_band_eV": 0.43, "below_conduction_band_eV": 0.0, "kind": "shallow donor"}]}, "ground_state": {"method": "r²SCAN+rVV10", "program": "our DFT code", "energy_above_hull_meV_per_atom": 0, "magnetic_order": "none"}, "notes_on_the_results": {"notes": ["Charges from +1 to −1 were calculated, in a supercell of 54 atoms whose images lie 12.9 Å apart. There, at one mean-value k-point, away from Γ, VASP relaxed eight defect structures with PBEsol, and then, with r²SCAN+rVV10, the best at each charge that the defect held. A relaxation stops, often at its first step in the second functional, once it is predicted to gain under 4 meV more in the first or 8 meV in the second, and that gain is counted. One that runs out of steps may have up to 50 meV left. The size correction (after Kumagai and Oba) uses a static permittivity of 14.9, from our DFT code's perturbation theory with r²SCAN. That functional gives this crystal a direct gap of only 0.15 eV, so the permittivity is a rough one, from a coarse k-mesh that avoids the points of high symmetry.", "VASP then relaxed the perfect cell and three of the defect's structures in HSE06, on the same lattice but without dispersion forces. The perfect cell's atoms hardly moved. The valence-band top is the perfect cell's highest level, moved by r²SCAN's step from its k-point to the true top, and the gap of 0.4 eV is HSE06's by our DFT code.", "With r²SCAN+rVV10, VASP also relaxed the states that are stable or nearly so in a larger supercell, of 128 atoms whose images lie 17.2 Å apart, and corrected them likewise. That changed their energies by +0.02 eV at +1. HSE06 wasn't run in that cell, and its energies at those charges are given the same changes.", "As the Fermi level rises through the gap, the defect's charge goes from +1 to 0. (+1/0) is shallow: no deeper state of its electron was found, and a hydrogen-like model with a calculated band mass of 0.046 free-electron masses binds it by under 0.01 eV. No negative state was found to be stable in the gap.", "Counting from the valence-band top, the study from r²SCAN+rVV10's energies, in the same gap, has (+1/0) shallow, under 0.01 eV from the conduction-band bottom by a hydrogen-like model.", "At a charge of +1, it has 4 As at 2.61 Å, where In had 4 As at 2.63 Å.", "The defect's own relaxation in HSE06 gained 0.00 eV at +1, 0.00 eV at 0 and 0.01 eV at −1.", "A DX centre isn't ruled out, since the search has missed that deep state of charge −1 in other such donors. With so narrow a gap in r²SCAN the bands are far from parabolic, so the band mass is rough, and so is a shallow level's depth. Only the nearest neighbours are listed, so longer bonds may be left out.", "The remaining notes are on the crystal's structure and ground state.", "In r²SCAN+rVV10, a gap as narrow as this crystal's is often half the real one, or less."]}, "run_times": {"this_property": ["Our DFT code, r²SCAN single point, 2 runs (2 atoms): 2 s (6×6×6 k-mesh) and 6 s (9×9×9 k-mesh) on 4 vCPUs (AMD EPYC 9R45).", "Our DFT code, r²SCAN single point with band energies, 4 runs (2 atoms, 7×7×7 k-mesh): from 3 s (bands at 2 k-points) to 5 s (bands at 4 k-points) on 4 vCPUs, summing to 16 s.", "Our DFT code, HSE06 single point with band energies, 2 runs (2 atoms, 7×7×7 k-mesh): 5 s (bands at 1 k-point) and 17 s (bands at 2 k-points) on 16 vCPUs (AMD EPYC).", "Our DFT code, r²SCAN DFPT permittivity and Born charges with their ground state (2 atoms, 5×5×5 k-mesh): 16 s on 4 vCPUs (Intel Xeon Platinum 8488C).", "Our DFT code, r²SCAN DFPT Γ-point phonons with their ground state (2 atoms, 5×5×5 k-mesh): 31 s on 4 vCPUs (Intel Xeon Platinum 8259CL).", "pydefect, finite-size charge corrections, 15 runs: 2 to 3 s each on 4 vCPUs, summing to 37 s.", "Its runs, timed or not, include those on the perfect crystal, and the semilocal search for the defect's structures."]}}